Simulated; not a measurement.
{"formula": "CdAl2Te4", "space_group": "I-4", "property": "point defect", "of": {"defect": "Si on Al's site", "site": ["Al", "2b", 0, 0, 0.5]}, "method": {"name": "r²SCAN+rVV10 supercell at one k-point, searched from several starting structures in PBEsol, corrected for its size, and set against HSE06's band edges", "program": "VASP 6.6.1, with our DFT code for the band edges and the permittivity, and pydefect 0.10.1 for the correction"}, "notes": ["Charges from +1 to −1 were calculated, in a supercell of 56 atoms whose images lie 12.4 Å apart. There, at one mean-value k-point, away from Γ, VASP relaxed eleven defect structures with PBEsol, and then, with r²SCAN+rVV10, the best at each charge that the defect held. A relaxation stops, often at its first step in the second functional, once it is predicted to gain under 4 meV more in the first or 8 meV in the second, and that gain is counted. One that runs out of steps may have up to 50 meV left. The size correction (after Kumagai and Oba) uses a static permittivity of 9.5 to 9.6 by axis. Of two sites it is on the one that is lowest at a charge of +1, by 0.04 eV in PBEsol. Its other charges were started only there, and on another site its levels may differ.", "The remaining notes are on the crystal's structure and ground state.", "The gap in r²SCAN+rVV10 is typically 20 to 30% too narrow, by our tests.", "With spin–orbit coupling a gap in r²SCAN+rVV10 is usually too narrow, so it needn't be nearer the real one than the gap without."], "caution": "Some of these results are doubtful; see the notes after them.", "values": {"host_band_gap_eV": 2.57, "stable_charges": [1, 0, -1], "transition_levels": [{"charges": "+1/0", "above_valence_band_eV": 1.76, "below_conduction_band_eV": 0.81}, {"charges": "0/-1", "above_valence_band_eV": 1.97, "below_conduction_band_eV": 0.6}], "formation_energy_with_fermi_level_at_valence_band_top_eV": {"+1": -0.59, "0": 1.17, "-1": 3.15}, "formation_energy_with_fermi_level_in_mid_gap_eV": 0.7, "growth_for_these_energies": {"favours_the_defect": "most", "chemical_potentials_from_elements_at_0_K_eV": {"Si": 0.0, "Al": -1.18}, "in_equilibrium_with": ["solid CdTe from the Materials Project", "solid Si₂Te₃ from our own calculations"]}, "unpaired_electrons": {"+1": 0, "0": 1, "-1": 0}, "capture_of_a_carrier": {"charge_before": 0, "captures": "hole", "zero_phonon_line_eV": 1.76, "relaxation_energy_eV": 0.3, "mean_phonon_energy_meV": 20, "huang_rhys_factor": 15.2, "classical_barrier_to_nonradiative_capture_eV": 1.75, "emission_peak_if_radiative_eV": 1.46, "emission_width_at_300_K_eV": 0.3}}, "structure": {"cell": {"a": 6.193, "c": 11.782}, "sites": [["Cd", "2a", 0, 0, 0], ["Al", "2b", 0, 0, 0.5], ["Al", "2c", 0, 0.5, 0.25], ["Te", "8g", 0.2261, 0.2455, 0.6378]], "relaxed_in": "r²SCAN+rVV10", "starting_structure": "a calculated one from the Materials Project"}, "ground_state": {"method": "r²SCAN+rVV10", "program": "our DFT code", "energy_above_hull_meV_per_atom": 0, "magnetic_order": "none"}, "notes_on_the_results": {"notes": ["Aligned by the mean electrostatic potential, HSE06's valence-band top lies 0.25 eV below r²SCAN+rVV10's, and its conduction-band bottom 0.12 eV above r²SCAN+rVV10's, whose gap is 2.20 eV with the supercell's settings. These values leave out spin–orbit coupling, which narrows the ground state's gap by 0.26 eV. Unless it is said below, a deep level stays put while those edges move, so its depth changes by that edge's shift.", "At a charge of +1, it has 4 Te at 2.55 Å, where Al had 4 Te at 2.63 Å. At a charge of 0, with one unpaired electron and 75% of the atoms' spin on one Si and three Te, it has 4 Te at 2.63 to 2.67 Å, where Al had 4 Te at 2.63 Å. At a charge of −1, it has 4 Te at 2.71 to 2.87 Å, where Al had 4 Te at 2.63 Å, and lies 0.4 Å off the site.", "At a charge of 0 the defect can capture a hole from the valence-band top, which frees 1.76 eV. The atoms then move, by 3.7 amu^½ Å in mass-weighted distance, and give 0.30 eV to phonons, so the emission peaks at 1.46 eV. Of that relaxation, 0.04 eV is the correction for the cell's size, mostly for the ions' polarisation beyond it. The motion and its forces are only those within the cell. By the forces that set off that motion, the phonons' mean energy is 20 meV, and so the Huang–Rhys factor is 15. That makes the band 0.18 eV wide at half its height in the cold, and 0.30 eV at 300 K. The two states' parabolas cross 1.7 eV up, which is the classical barrier to capture without light. Any error in HSE06's gap passes into these energies. Stiff modes rule the phonons' mean energy, so the Huang–Rhys factor is a lower bound. In our tests in GaN, this method's emission peaks were 0.15 to 0.9 eV too low.", "With the Fermi level less than 0.59 eV above the valence-band top its energy is below zero, so it would form until it had pushed the Fermi level back.", "The charge 0 is stable by only 0.11 eV, which is within this method's error, so it may not be stable at all. Only the nearest neighbours are listed, so longer bonds may be left out. HSE06 often makes so wide a gap too narrow, by a few tenths of an eV or, in the widest, by over 2 eV, so levels may lie further from one edge or both than is given, and one just inside the true gap may be missed. The edges' error also passes into the formation energies of charged states, and of those with a shallow or localised carrier."], "on_the_method": {"known_error": "Twenty donors' levels were 0.15 eV from measured ones on average, but the seven deeper than 0.1 eV were 0.4 off and the worst 1.4; formation energies were 0.5 eV off for Schottky and Frenkel pairs, nearly all in halides, and a like calculation of neutral oxygen vacancies was 0.8 eV off."}}, "run_times": {"this_property": ["Our DFT code, r²SCAN single point, 2 runs (7 atoms): 9 s (4×4×4 k-mesh) and 17 s (200 k-points) on 4 vCPUs (AMD EPYC).", "Our DFT code, r²SCAN single point with band energies, 2 runs (7 atoms, 4×4×4 k-mesh): 11 s (bands at 26 k-points) and 18 s (bands at 62 k-points) on 4 vCPUs (AMD EPYC).", "Our DFT code, HSE06 single point with band energies (7 atoms, 4×4×4 k-mesh, bands at 2 k-points): 56 s on 16 vCPUs (AMD EPYC).", "Our DFT code, r²SCAN single point with band energies (7 atoms, 75 k-points, bands at 4 k-points): 9 s on 4 vCPUs (Intel Xeon 6975P-C).", "Our DFT code, r²SCAN DFPT Γ-point phonons, permittivity and Born charges with their ground state (7 atoms, 75 k-points, 7×7×7 k-mesh for the density and further k-points of its own for the field's response): 2.2 min on 4 vCPUs (AMD EPYC 9R45).", "pydefect, finite-size charge corrections, 12 runs: 2 to 4 s each on 4 vCPUs (Intel Xeon), summing to 35 s.", "Its runs, timed or not, include those on the perfect crystal, and any on an element, but not those behind its hull of competing phases."]}}